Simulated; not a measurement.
{"series": "Knocking atoms off bare amorphous HfO₂, then modified (added HCl: 6 in the cell, or 5.0 per nm²), along the normal", "what_changes": "the kicked atoms", "about": "These values are gathered from the members' own records, and the series may have further members that aren't given here. A pair of members is compared in the methods that have both. The methods disagree on it if two put it in opposite orders, each by more than any stated margin, and it's otherwise too close to tell if one is within that margin. Signs are counted likewise. A percentage is null where the mean size is within the margin. Agreement between methods doesn't show that they're right.", "quantities": [{"quantity": "the least kick that takes it off, in eV", "methods_and_checks": ["Molecular dynamics in r²SCAN in VASP, on few k-points, with each threshold found to within 3%. Where surfaces are compared, each has one site, chosen for its few bonds to the host, and beside a foreign atom if any is. It needn't be the easiest site. A group's atoms all get the same velocity, and the threshold for a recoil of just one of them could be quite different. A sample was searched again in other functionals. Three thresholds in r²SCAN were checked against electron-beam damage. A threshold's largest part is the energy to free an atom, which was checked by 24 elements' cohesive energies, without zero-point or spin–orbit terms. In r²SCAN those are a mean of 0.36 eV (6%) off, and the differences between elements 0.51 eV (25%), of which 94% have the right sign. The three thresholds meet the marks that were set beforehand, and those differences miss theirs, of 20%. Neither check has a surface of this sort, so it's unchecked."], "members": [{"member": "Hf(OH₂) from atom 82, with 6 bonds to Cl and O", "note": "HfCl₂O leaves. Its own record lists doubts.", "r²SCAN": 30.9}, {"member": "HfCl from atom 63, with 5 bonds to Cl and O", "note": "HfCl₃(OH) leaves. Its own record lists doubts.", "r²SCAN": 9.66}, {"member": "HfCl₃ from atom 63, with 5 bonds to Hf and O", "note": "HfCl₃(OH) leaves. After a weaker kick it comes back while moving fast sideways, and might then bounce off. Its own record lists doubts.", "r²SCAN": 11.5}]}, {"quantity": "the frozen removal energy, in eV", "methods_and_checks": ["In VASP, on few k-points. The energy to take the kicked atoms far away with every atom frozen, theirs and the slab's, as single points on the r²SCAN structure. The slab and the free atoms are each neutral, and each the lowest that a few starting spins led to. The other methods start from r²SCAN's electronic states, and only rVV10 has long-range dispersion. Nothing relaxes, so it's more than a desorption energy. It can't be measured."], "members": [{"member": "Hf(OH₂) from atom 82, with 6 bonds to Cl and O", "note": "Its own record lists doubts.", "r²SCAN": 24.27, "r²SCAN+rVV10": 24.71, "PBEsol": 24.0, "RPBE": 21.52, "HSE06": 24.5}, {"member": "HfCl from atom 63, with 5 bonds to Cl and O", "note": "Its own record lists doubts.", "r²SCAN": 18.09, "r²SCAN+rVV10": 18.43, "PBEsol": 17.96, "RPBE": 16.04, "HSE06": 18.07}, {"member": "HfCl₃ from atom 63, with 5 bonds to Hf and O", "note": "Its own record lists doubts.", "r²SCAN": 12.99, "r²SCAN+rVV10": 13.58, "PBEsol": 12.81, "RPBE": 10.63, "HSE06": 12.64}], "agreement": {"margin": 0.1, "all methods": {"on_each_member's_sign": {"agree": 3, "disagree": 0}, "on_each_pair's_order": {"agree": 3, "disagree": 0}}, "r²SCAN+rVV10 against r²SCAN": {"on_each_member's_sign": {"agree": 3, "disagree": 0}, "on_each_pair's_order": {"agree": 3, "disagree": 0}, "mean_difference": 0.457, "mean_absolute_difference_as_percent_of_the_mean_size": 2.5, "mean_absolute_difference_in_changes_between_members_as_percent_of_their_mean_size": 2.2}, "PBEsol against r²SCAN": {"on_each_member's_sign": {"agree": 3, "disagree": 0}, "on_each_pair's_order": {"agree": 3, "disagree": 0}, "mean_difference": -0.193, "mean_absolute_difference_as_percent_of_the_mean_size": 1.0, "mean_absolute_difference_in_changes_between_members_as_percent_of_their_mean_size": 1.2}, "RPBE against r²SCAN": {"on_each_member's_sign": {"agree": 3, "disagree": 0}, "on_each_pair's_order": {"agree": 3, "disagree": 0}, "mean_difference": -2.39, "mean_absolute_difference_as_percent_of_the_mean_size": 12.9, "mean_absolute_difference_in_changes_between_members_as_percent_of_their_mean_size": 6.2}, "HSE06 against r²SCAN": {"on_each_member's_sign": {"agree": 3, "disagree": 0}, "on_each_pair's_order": {"agree": 3, "disagree": 0}, "mean_difference": -0.0467, "mean_absolute_difference_as_percent_of_the_mean_size": 1.1, "mean_absolute_difference_in_changes_between_members_as_percent_of_their_mean_size": 5.1}}}]}